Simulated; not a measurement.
{"formula": "Nd2W3O12", "space_group": "C2/c", "property": "orbital make-up of the electronic states", "method": {"name": "r²SCAN, with Löwdin's projections of the states", "program": "our DFT code", "known_error": "In our tests on 61 crystals, our DFT code and VASP agreed within 0.05 eV on a centre and 1 point on a share nine times in ten, but another choice of orbitals often changes a share by 10 to 60% of itself, and typically moves a centre by 0.1 eV, or by 0.3 for an early metal's d and 0.7 for a metal's p."}, "notes": ["Our DFT code projects the states on free atoms' orbitals, made orthogonal by Löwdin's method, and our own script averages over energy, so counts and shares are approximate.", "A shell's centre is the mean energy of the middle 80% of its filled states, over all its element's atoms, and its marks are the means around their 10% and 90% points. Its count includes its share of the bonds, so a formally empty shell has one too.", "What a shell has below the lowest energy that is counted, as in the 2s bands of N, O and F, is left out, so its count can be short.", "Energies are from the valence-band top, and states are counted down to −12 eV. A shell may have gaps between its marks, so its centre is a mean and needn't be a level. Weight in a distant band can pull a mark far out, and the centre too.", "The shares of the highest filled and the lowest empty state are means over any states that are degenerate with them. Those within 0.3 eV can differ, since a flatter band nearby can outweigh that state.", "The rest of the states lies in shells that aren't named, such as most elements' outer s, or in no orbital, as between the atoms. Most metals' empty p shells aren't projected on, so their neighbours' counts and shares take in part of that weight.", "The d shell of Nd is wide enough to take in part of the neighbours' states, so its weight in the filled states can be too high.", "These states are calculated without spin–orbit coupling, which would split W 5d.", "The remaining notes are on the crystal's structure and ground state.", "Nd is calculated as trivalent, with its 4f electrons held in the core, so their moment and levels are left out. Its PAW file is pslibrary's, regenerated with an added f projector that was set by agreement with VASP.", "The gap in r²SCAN is usually too narrow, but the 4f levels that are left out, above all Pr's and Tb's, can really lie inside a wide gap, and make the real one narrower still.", "The ground state's values with spin–orbit coupling are our DFT code's without it, plus the changes that VASP finds in r²SCAN, since our DFT code can't add it with our PAW files that hold 4f electrons in the core."], "structure": {"cell": {"a": 7.797, "b": 11.645, "c": 11.599, "beta": 109.7}, "sites": [["Nd", "8f", 0.1795, 0.1265, 0.0943], ["W", "4e", 0, 0.8822, 0.25], ["W", "8f", 0.1555, 0.3556, 0.5489], ["O", "8f", 0.0122, 0.0406, 0.888], ["O", "8f", 0.0696, 0.2993, 0.9605], ["O", "8f", 0.1155, 0.2129, 0.4245], ["O", "8f", 0.1383, 0.4641, 0.4414], ["O", "8f", 0.1935, 0.2058, 0.7807], ["O", "8f", 0.2221, 0.4261, 0.6938]], "relaxed_in": "r²SCAN", "starting_structure": "a measured one from the Crystallography Open Database"}, "values": {"filled_shells": {"Nd 5d": {"electrons_per_atom": 1.1, "centre_eV": -2.85, "lower_mark_eV": -4.5, "upper_mark_eV": -0.8}, "W 5d": {"electrons_per_atom": 3.1, "centre_eV": -3.69, "lower_mark_eV": -4.6, "upper_mark_eV": -2.3}, "O 2p": {"electrons_per_atom": 4.8, "centre_eV": -2.03, "lower_mark_eV": -4.2, "upper_mark_eV": -0.3}}, "shares_within_0.3_eV_of_the_valence_band_top_percent": {"O 2p": 97, "Nd 5d": 1, "W 5d": 1, "the rest": 2}, "shares_within_0.3_eV_of_the_conduction_band_bottom_percent": {"W 5d": 60, "O 2p": 20, "Nd 5d": 16, "the rest": 4}, "shares_of_the_highest_filled_state_percent": {"O 2p": 97, "Nd 5d": 1, "the rest": 2}, "shares_of_the_lowest_empty_state_percent": {"W 5d": 59, "Nd 5d": 23, "O 2p": 15, "the rest": 3}}, "ground_state": {"method": "r²SCAN", "program": "our DFT code", "energy_above_hull_meV_per_atom": 0, "magnetic_order_without_4f_moments": "none"}, "run_times": {"this_property": ["Our DFT code, r²SCAN single point with density of states (34 atoms, 48 k-points, 405-point k-mesh for the density of states): 79 s on 16 vCPUs (AMD EPYC)."]}}